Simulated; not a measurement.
{"formula": "Ni5Pt2GaSi2", "space_group": "P4/mbm", "property": "electric field gradients and quadrupole couplings", "method": {"name": "r²SCAN", "program": "our DFT code", "known_error": "These runs use's own PAW data, which differ from the ground state's."}, "notes": ["The gradients are for atoms at rest. Vzz is the tensor's principal value of largest size. A coupling is the size of eQVzz/h, for the isotope's tabulated quadrupole moment Q (Stone, IAEA, INDC(NDS)-0833, 2021). A site's number counts its element's sites in the structure's order.", "Spin–orbit coupling is left out, which can move the gradients at and beside Pt. In our tests it moved some heavy elements' by next to nothing, and Bi's in Bi₂Se₃ by over half.", "We haven't compared a gradient at Pt with measurement, so the known error doesn't cover it."], "caution": "Some of these results are doubtful; see the notes after them.", "values": {"sites": {"Ni1": {"Vzz_1e21_V_per_m2": 3.97, "asymmetry": 0.55, "isotope": "61Ni", "quadrupole_coupling_size_MHz": 15.5, "highest_NQR_line_MHz": 8.15}, "Ni2": {"Vzz_1e21_V_per_m2": 3.99, "asymmetry": 0.9, "isotope": "61Ni", "quadrupole_coupling_size_MHz": 15.6, "highest_NQR_line_MHz": 8.79}, "Pt": {"Vzz_1e21_V_per_m2": -7.35, "asymmetry": 0.74, "Vzz_axis": "at right angles to c (towards a neighbouring Si)"}, "Ga": {"Vzz_1e21_V_per_m2": -9.12, "asymmetry": 0.0, "isotope": "69Ga", "quadrupole_coupling_size_MHz": 37.7, "highest_NQR_line_MHz": 18.9}, "Si": {"Vzz_1e21_V_per_m2": -1.8, "asymmetry": 0.91}}}, "structure": {"cell": {"a": 8.245, "c": 3.561}, "sites": [["Ni", "2c", 0, 0.5, 0.5], ["Ni", "8j", 0.0728, 0.201, 0.5], ["Pt", "4g", 0.1696, 0.6696, 0], ["Ga", "2a", 0, 0, 0], ["Si", "4g", 0.3733, 0.8733, 0]], "relaxed_in": "r²SCAN", "starting_structure": "a calculated one from the Alexandria database"}, "ground_state": {"method": "r²SCAN", "program": "our DFT code", "energy_above_hull_meV_per_atom": 82, "magnetic_order": "none"}, "notes_on_the_results": {"notes": ["By Löwdin's projections in our DFT code, Pt's d orbitals hold 9.02 electrons, and dxy + dx²−y² − (dxz + dyz)/2 − dz² is +0.17, with z along the axis of Vzz. These counts move charge from anions to cations, so they compare only between sites with like neighbours, and to about 0.03 electron. A positive imbalance makes Vzz more positive, but uneven p orbitals, which aren't counted, often outweigh it.", "The gradient at Pt is what is left of large parts that cancel.", "The gradient at Ni1 and Ni2 is less sure than the known error says. In our repeats of gradients over 0.3 × 10²¹ V/m² that passed our other checks, our DFT code's and VASP's sizes differed by over a quarter at 17 of 48 sites of Ni, against 4% of the sites of most other elements.", "At Ni1, Ni2, Ga and Si, a coarser mesh of k-points may change the gradient by up to a quarter, or by 0.04 × 10²¹ V/m² where it is small.", "Where the asymmetry is near 1, Vzz's sign and axis say little."]}, "run_times": {"this_property": ["Our DFT code, r²SCAN single point with electric field gradients (20 atoms, 792 k-points): 1.9 min on 4 vCPUs (Intel Xeon).", "Our DFT code, r²SCAN single point with electric field gradients on a coarser k-mesh as a check (20 atoms, 350 k-points): 89 s on 4 vCPUs (Intel Xeon).", "Our DFT code, r²SCAN single point (20 atoms, 350 k-points): 30 s on 16 vCPUs (Intel Xeon).", "Together these used 21 vCPU-minutes."]}}